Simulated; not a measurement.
{"material": "Ta(110) on LiCl(001) (rock salt structure)", "family": "metal films on oxides and halides", "design": {"metal": "Ta(110)", "substrate": "LiCl(001)"}, "interface": "Ta(110) on LiCl(001) (rock salt structure)", "metal_structure": "bcc", "model": "A clean film on a clean face, at 0 K. It is strained to a common cell with at least six of its atoms to a layer, and never to a smaller one or a multiple of that, even where the two lattices match, so it usually meets the face at many different sites. The work of adhesion is the work to part them, or twice the metal's surface energy if that is less. The contact angle follows from it by the Young–Dupré equation.", "method": "r²SCAN+rVV10 with PAW at 450 eV, in the DFT code. The learned potential PET-MAD searched for the face's reconstruction and the film's placing, and DFT relaxed the lowest that it found, with the ceramic's lower half held and the film's outer layers rigid. There is no dipole correction. Each material's crystal and surface energy, and an insulator's band edges, were calculated once beforehand, and aren't among this design's timed runs.", "check_against_measurements": {"summary": "The work of adhesion was compared with published wetting, mostly read at second hand (Harding 1970, Ogino 1973, Li 1992, Gladkikh 2015, and others). Nearly all is of liquid drops, whose works were divided by 0.78, the median ratio of the liquids' measured tensions to the calculated surface energies. On 46 pairs, changes were 0.73 J/m² off, against 0.84 for predicting none, but changes of substrate alone were no better than predicting none, and Fe, Co and Ni on silica came out about 1 J/m² too low. So the least change is supported only for a change of metal. A single contact angle, fitted to all pairs, does better, at 0.60. Pairs that reacted in the laboratory were left out, though some are allowed here, such as Ti on MgO. The angle was not scored, and the height and the barrier are unchecked. Three pairs that were found later, on Y₂O₃ and BaTiO₃, were missed by 0.4 to 0.6 J/m², and leave those figures nearly as they are. Only 16 of the listed crystals were compared, so the rest are unchecked, as are films of Sb, Bi and compounds.", "properties": {"work of adhesion": {"bar": "missed, with an error in a change of 0.73 J/m² where at most 0.45 was allowed, and 73% of signs right where 80% were needed", "least_change_taken_as_resolved": "0.8 J/m²"}}, "failed": {"a work of adhesion's change between two substrates": "an error in a change of 0.68 J/m², against a bar of 0.45 and 0.60 for predicting no change"}}, "caution": "Some of these results are doubtful; see the notes after them.", "work_of_adhesion_J_per_m2": 0.46, "work_to_part_J_per_m2": 0.46, "work_to_part_before_sides_relax_J_per_m2": 0.93, "work_to_part_by_PET_MAD_J_per_m2": 0.2, "given_back_as_sides_relax_J_per_m2": {"film": 0.03, "ceramic": 0.45}, "contact_angle_degrees": 147, "metal_surface_energy_J_per_m2": 2.86, "ceramic_surface_energy_mean_of_both_faces_J_per_m2": 0.29, "first_layer_above_highest_ceramic_atom_angstrom": 2.02, "first_layer_to_nearest_ceramic_atom": {"Ta–Cl": {"least_angstrom": 2.67, "mean_angstrom": 3.02, "film_atoms": 10, "film_atoms_near_the_least": 6, "near_means_within_angstrom": 0.35}, "Ta–Li": {"least_angstrom": 3.11, "mean_angstrom": 3.31, "film_atoms": 10, "film_atoms_near_the_least": 8, "near_means_within_angstrom": 0.35}}, "in_the_top_angstrom_of_a_cell_of_the_bare_face": "1 Cl and 1 Li", "area_angstrom2": 77.4, "film_principal_strains": [0.0341, -0.0251], "angle_as_laid_between_film_shortest_in_plane_bond_and_face_shortest_repeat_degrees": 7.1, "k_mesh": [3, 3, 1], "electron_barrier_with_HSE06_edges_eV": 3.41, "ceramic_HSE06_gap_on_its_mesh_eV": 7.91, "barrier_range_over_the_middle_atoms_eV": 0.37, "barrier_definition": "The bulk's HSE06 conduction edge, lined up on the electrostatic potential at the slab's middle atoms, less the slab's r²SCAN+rVV10 Fermi level. The range is the span of those atoms' line-ups. That span is between single sites of a thin, relaxed slab, and isn't the mean's error. In 173 test designs the innermost atoms alone moved the mean by at most about 0.25 eV.", "bulk_HSE06_and_r2SCAN_edges_seconds_on_16_CPUs": 10, "crystals": ["LiCl is indexed in Fm-3m, with a = 5.080 Å, as DFT relaxed it. It started from the Crystallography Open Database's entry 1010326, which PET-MAD relaxed first."], "structure_relaxed_by_PET_MAD": {"cell_angstrom": [[3.592, 7.184, 0.0], [-7.184, 7.184, 0.0], [0.0, 0.0, 28.474]], "elements": ["Cl", "Cl", "Cl", "Cl", "Cl", "Cl", "Li", "Li", "Li", "Li", "Li", "Li", "Cl", "Cl", "Cl", "Cl", "Cl", "Cl", "Li", "Li", "Li", "Li", "Li", "Li", "Cl", "Cl", "Cl", "Cl", "Cl", "Cl", "Li", "Li", "Li", "Li", "Li", "Li", "Cl", "Cl", "Cl", "Cl", "Cl", "Cl", "Li", "Li", "Li", "Li", "Li", "Li", "Ta", "Ta", "Ta", "Ta", "Ta", "Ta", "Ta", "Ta", "Ta", "Ta", "Ta", "Ta", "Ta", "Ta", "Ta", "Ta", "Ta", "Ta", "Ta", "Ta", "Ta", "Ta", "Ta", "Ta", "Ta", "Ta", "Ta", "Ta", "Ta", "Ta", "Ta", "Ta", "Ta", "Ta", "Ta", "Ta", "Ta", "Ta", "Ta", "Ta"], "positions_angstrom": [[-1.797, 5.385, 5.5], [-1.797, 8.977, 5.5], [-1.797, 12.569, 5.5], [-5.389, 8.977, 5.5], [1.795, 5.385, 5.5], [1.795, 8.977, 5.5], [-0.002, 10.773, 5.667], [-3.594, 7.181, 5.667], [-3.594, 10.773, 5.667], [3.59, 7.181, 5.667], [-0.002, 3.589, 5.667], [-0.002, 7.181, 5.667], [-3.592, 3.592, 8.105], [-3.592, 7.184, 8.105], [-3.592, 10.776, 8.105], [0.0, 0.0, 8.105], [0.0, 3.592, 8.105], [0.0, 7.184, 8.105], [-1.796, 5.388, 8.105], [-1.796, 8.98, 8.105], [-5.388, 5.388, 8.105], [-5.388, 8.98, 8.105], [1.796, 5.388, 8.105], [-1.796, 1.796, 8.105], [-1.828, 5.43, 10.896], [-1.779, 8.958, 10.866], [-5.33, 5.357, 10.849], [-5.346, 8.933, 10.697], [1.756, 5.428, 10.698], [-1.863, 1.832, 10.74], [-3.59, 3.618, 10.513], [-3.601, 7.156, 10.494], [-3.619, 10.8, 10.584], [-0.005, 0.006, 10.533], [0.012, 3.59, 10.544], [-0.008, 7.199, 10.502], [0.183, 10.623, 13.832], [-3.711, 7.254, 13.809], [-3.702, 10.781, 13.187], [3.516, 7.221, 13.092], [0.112, 3.553, 13.106], [-0.009, 7.244, 13.666], [-1.446, 5.304, 13.416], [-1.946, 9.082, 13.301], [-2.205, 12.554, 13.402], [-5.56, 8.929, 13.225], [1.828, 5.375, 13.277], [2.064, 9.063, 13.229], [-3.338, 17.512, 15.833], [-3.712, 14.628, 15.817], [-4.037, 11.768, 15.993], [-0.797, 16.108, 16.023], [-5.852, 18.865, 16.121], [-6.237, 16.003, 15.97], [-6.589, 13.15, 16.038], [-1.196, 13.26, 16.089], [-8.706, 17.527, 16.057], [-5.509, 21.779, 15.895], [-1.909, 18.214, 18.238], [-2.271, 15.337, 18.231], [-2.641, 12.464, 18.283], [-2.995, 9.591, 18.275], [-4.395, 19.654, 18.296], [-4.766, 16.782, 18.228], [-5.119, 13.914, 18.243], [-6.91, 21.094, 18.26], [-7.302, 18.215, 18.286], [-7.64, 15.34, 18.244], [-3.341, 17.502, 20.644], [-3.701, 14.629, 20.644], [-4.06, 11.755, 20.644], [-0.827, 16.066, 20.644], [-5.856, 18.939, 20.644], [-6.215, 16.066, 20.644], [-6.574, 13.192, 20.644], [-1.186, 13.192, 20.644], [-8.729, 17.502, 20.644], [-5.497, 21.813, 20.644], [-1.905, 18.221, 22.974], [-2.264, 15.347, 22.974], [-2.623, 12.474, 22.974], [-2.982, 9.6, 22.974], [-4.419, 19.658, 22.974], [-4.778, 16.784, 22.974], [-5.137, 13.91, 22.974], [-6.933, 21.094, 22.974], [-7.293, 18.221, 22.974], [-7.652, 15.347, 22.974]]}, "structure_relaxed_by_DFT": {"cell_angstrom": [[3.592, 7.184, 0.0], [-7.184, 7.184, 0.0], [0.0, 0.0, 28.474]], "elements": ["Cl", "Cl", "Cl", "Cl", "Cl", "Cl", "Li", "Li", "Li", "Li", "Li", "Li", "Cl", "Cl", "Cl", "Cl", "Cl", "Cl", "Li", "Li", "Li", "Li", "Li", "Li", "Cl", "Cl", "Cl", "Cl", "Cl", "Cl", "Li", "Li", "Li", "Li", "Li", "Li", "Cl", "Cl", "Cl", "Cl", "Cl", "Cl", "Li", "Li", "Li", "Li", "Li", "Li", "Ta", "Ta", "Ta", "Ta", "Ta", "Ta", "Ta", "Ta", "Ta", "Ta", "Ta", "Ta", "Ta", "Ta", "Ta", "Ta", "Ta", "Ta", "Ta", "Ta", "Ta", "Ta", "Ta", "Ta", "Ta", "Ta", "Ta", "Ta", "Ta", "Ta", "Ta", "Ta", "Ta", "Ta", "Ta", "Ta", "Ta", "Ta", "Ta", "Ta"], "positions_angstrom": [[-1.797, 5.385, 5.5], [-1.797, 8.977, 5.5], [-1.797, 12.569, 5.5], [-5.389, 8.977, 5.5], [1.795, 5.385, 5.5], [1.795, 8.977, 5.5], [-0.002, 10.773, 5.667], [-3.594, 7.181, 5.667], [-3.594, 10.773, 5.667], [3.59, 7.181, 5.667], [-0.002, 3.589, 5.667], [-0.002, 7.181, 5.667], [-3.592, 3.592, 8.105], [-3.592, 7.184, 8.105], [-3.592, 10.776, 8.105], [0.0, 0.0, 8.105], [0.0, 3.592, 8.105], [0.0, 7.184, 8.105], [-1.796, 5.388, 8.105], [-1.796, 8.98, 8.105], [-5.388, 5.388, 8.105], [-5.388, 8.98, 8.105], [1.796, 5.388, 8.105], [-1.796, 1.796, 8.105], [-1.867, 5.405, 10.803], [-1.777, 8.969, 10.742], [-5.287, 5.342, 10.77], [-5.339, 8.915, 10.627], [1.813, 5.38, 10.609], [-1.815, 1.846, 10.639], [-3.56, 3.599, 10.486], [-3.602, 7.153, 10.49], [-3.59, 10.762, 10.617], [0.024, -0.006, 10.605], [0.021, 3.57, 10.612], [0.037, 7.18, 10.621], [0.232, 10.54, 14.386], [-3.698, 7.354, 14.36], [-3.615, 10.672, 13.043], [3.674, 7.184, 13.037], [0.005, 3.55, 13.041], [0.084, 7.24, 13.038], [-1.267, 5.43, 13.562], [-1.774, 8.94, 13.375], [-2.271, 12.488, 13.611], [-5.538, 9.085, 13.436], [1.837, 5.361, 13.309], [2.029, 8.823, 13.419], [-3.306, 17.544, 16.367], [-3.753, 14.738, 16.354], [-4.048, 11.851, 16.424], [-0.821, 16.229, 16.422], [-5.817, 19.003, 16.43], [-6.25, 16.037, 16.417], [-6.615, 13.239, 16.419], [-1.243, 13.257, 16.444], [-8.778, 17.605, 16.38], [-5.477, 21.843, 16.391], [-1.927, 18.294, 18.653], [-2.284, 15.42, 18.636], [-2.639, 12.538, 18.684], [-2.999, 9.677, 18.674], [-4.423, 19.728, 18.683], [-4.78, 16.845, 18.635], [-5.134, 13.969, 18.647], [-6.933, 21.164, 18.636], [-7.312, 18.286, 18.631], [-7.652, 15.401, 18.674], [-3.35, 17.568, 20.981], [-3.709, 14.695, 20.981], [-4.068, 11.821, 20.981], [-0.835, 16.132, 20.981], [-5.864, 19.005, 20.981], [-6.223, 16.132, 20.981], [-6.582, 13.258, 20.981], [-1.194, 13.258, 20.981], [-8.738, 17.568, 20.981], [-5.505, 21.879, 20.981], [-1.913, 18.287, 23.311], [-2.272, 15.413, 23.311], [-2.631, 12.54, 23.311], [-2.99, 9.666, 23.311], [-4.427, 19.724, 23.311], [-4.786, 16.85, 23.311], [-5.146, 13.976, 23.311], [-6.942, 21.16, 23.311], [-7.301, 18.287, 23.311], [-7.66, 15.413, 23.311]]}, "notes_on_the_results": {"warnings": ["The ceramic's top, from which the height is taken, is at its highest Cl, and 1.15 Å above the bare face's. Of the atoms in its outer 1 Å, 2 of 6 Cl have risen by 1.12 to 1.15 Å, 6 of 6 Li have risen by 0.24 to 0.54 Å and 4 of 6 Cl have sunk by 0.20 Å."]}, "run_times": ["search of a film's placings with PET-MAD (88 atoms): 53 s on 16 vCPUs (AMD EPYC).", "r²SCAN+rVV10 relaxation of a slab, 5 runs (40 to 88 atoms): 39 to 520 s each on 16 vCPUs (AMD EPYC).", "r²SCAN+rVV10 levels of a slab (88 atoms): 88 s on 16 vCPUs (Intel Xeon)."]}